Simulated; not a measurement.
{"formula": "AgMgInF6", "space_group": "P4_2nm", "property": "Seebeck coefficient against doping and temperature", "of": {"carriers": "electrons"}, "method": {"name": "Boltzmann equation at a constant relaxation time, on HSE06's bands with spin–orbit coupling, as our own script fitted them to its levels and r²SCAN's", "program": "The DFT code and BoltzTraP2 26.3.1", "known_error": "In our only tests with gaps over 1 eV in r²SCAN, on three oxides and TiCoSb, whose gaps reach 2.2 eV, it fell short of all 14 measured coefficients, typically by a third. Our checks add no k-points between the lines that a note describes, so a value can occasionally be off by several times what they show, above all where many bands cross near an edge, as in a supercell."}, "notes": ["Each mass is that of one parabolic band with as many electrons and the same conductivity or Seebeck coefficient.", "The values without an axis are for grains of all orientations side by side.", "While one sign of carrier conducts, the coefficient depends on how the relaxation time changes with energy, and not on its length. The second set of values has scattering in proportion to the density of states, which in doped crystals missed measurements by more, nearly always falling short, and sometimes had the wrong sign.", "The highest power factor is sought among the dopings of 10¹⁷ to 10²¹ per cm³ that give the coefficient the carriers' own sign, and leave the Fermi level within 0.5 eV of the gap.", "Doping only moves the Fermi level in the static crystal's bands, which is crude at 10²¹ per cm³. Phonon drag and polarons are left out, and whether the crystal can be so doped or so heated isn't calculated.", "The remaining notes are on the crystal's structure and ground state.", "r²SCAN puts Cu's and Ag's filled d levels too high, so such a compound's gap is typically 1 to 2 eV too narrow, and can close."], "caution": "Some of these results are doubtful; see the notes after them.", "structure": {"cell": {"a": 5.036, "c": 9.84}, "sites": [["Ag", "2a", 0, 0, 0], ["Mg", "2a", 0, 0, 0.3309], ["In", "2a", 0, 0, 0.6697], ["F", "4c", 0.1721, 0.1721, 0.4954], ["F", "4c", 0.2102, 0.2102, 0.1954], ["F", "4c", 0.2222, 0.2222, 0.8083]], "relaxed_in": "r²SCAN", "starting_structure": "a calculated one from the Alexandria database"}, "values": {"net_doping_per_cm3": [1e+18, 1e+19, 1e+20, 1e+21], "seebeck_coefficient_microvolt_per_K": {"300 K": [-410, -219, -71, null], "600 K": [-500, -304, -128, null], "900 K": [-553, -356, -171, null]}, "seebeck_coefficient_with_scattering_by_density_of_states_microvolt_per_K": {"300 K": [-366, -179, -48, null], "600 K": [-454, -260, -93, null], "900 K": [-506, -310, -130, null]}, "seebeck_coefficient_by_axis_microvolt_per_K": {"a": {"300 K": [-410, -219, -71, null], "600 K": [-500, -304, -128, null], "900 K": [-553, -356, -171, null]}, "c": {"300 K": [-410, -219, -71, null], "600 K": [-500, -304, -129, null], "900 K": [-554, -357, -172, null]}}, "conductivity_over_relaxation_time_1e18_per_ohm_m_s": {"300 K": [0.053, 0.53, 5.2, null], "600 K": [0.052, 0.52, 5.1, null], "900 K": [0.051, 0.51, 5.0, null]}, "conductivity_over_relaxation_time_by_axis_1e18_per_ohm_m_s": {"a": {"300 K": [0.052, 0.52, 5.1, null], "600 K": [0.052, 0.51, 5.0, null], "900 K": [0.051, 0.51, 5.0, null]}, "c": {"300 K": [0.055, 0.54, 5.3, null], "600 K": [0.054, 0.54, 5.3, null], "900 K": [0.053, 0.53, 5.2, null]}}, "fermi_level_above_the_conduction_band_bottom_eV": {"300 K": [-0.06, 0.01, 0.14, null], "600 K": [-0.17, -0.05, 0.13, null], "900 K": [-0.3, -0.12, 0.1, null]}, "conductivity_mass_in_electron_masses": {"300 K": [0.53, 0.53, 0.54, null], "600 K": [0.54, 0.54, 0.55, null], "900 K": [0.55, 0.55, 0.56, null]}, "seebeck_mass_in_electron_masses": {"300 K": [0.52, 0.52, 0.53, null], "600 K": [0.53, 0.53, 0.53, null], "900 K": [0.53, 0.53, 0.53, null]}, "highest_power_factor_over_relaxation_time_1e10_W_per_m_K2_s": {"300 K": 3.0, "600 K": 8.5, "900 K": 15}, "doping_at_that_power_factor_per_cm3": {"300 K": 3e+19, "600 K": 9e+19, "900 K": 2e+20}, "seebeck_coefficient_at_that_power_factor_microvolt_per_K": {"300 K": -132, "600 K": -133, "900 K": -134}, "gap_of_these_bands_eV": 3.55}, "ground_state": {"method": "r²SCAN", "program": "dft", "energy_above_hull_meV_per_atom": 39, "magnetic_order": "none"}, "notes_on_the_results": {"notes": ["The bands are r²SCAN's, corrected by a fit to HSE06's own levels at 36 k-points. Near the edges the fit misses a point that is left out of it by about 1 meV, on average.", "The bands have a gap of 3.55 eV, against a gap of 2.05 eV in r²SCAN with spin–orbit coupling.", "Within 0.3 eV of their bottom, the conduction bands have minima at Γ (one valley).", "The sums count the calculated bands' states within 1.2 eV of the band edges, with BoltzTraP2's limit on the Fermi function's argument (fd._FD_XMAX) set to 60. For the second set, our script finds the mean squared velocity at each energy in bins of 0.005 meV, on up to eight randomly shifted k-meshes.", "BoltzTraP2 interpolated the bands from 513 k-points that symmetry leaves distinct, and misses further points near the edges by about 1 meV. The crystal's lattice planes lie up to 9.8 Å apart, so each k-point near a band edge was put on a line of 16 across the zone, at right angles to those planes. As a check, the sums were repeated with lines of half as many, and with a Fourier series that is smoother from one line to the next, each time with other random shifts. That changes the given tables of Seebeck coefficients and conductivities by 2% or less, with a coefficient's size taken as at least 86 μV/K and at most 500.", "A null Seebeck coefficient at one doping is where the Fermi level would lie over 0.5 eV beyond the gap, which wasn't calculated."]}, "run_times": {"this_property": ["r²SCAN+SOC single point with band energies, 6 runs (18 atoms, 75 k-points): from 21 s (bands at 6 k-points) to 51 s (bands at 63 k-points) on 16 vCPUs (Intel Xeon), summing to 3.1 min.", "Gaussian-process model of a hybrid's correction to the bands, 3 runs: 1 to 2 s each on 4 vCPUs (Intel Xeon), summing to 5 s.", "HSE06+SOC single point with band energies, 3 runs (18 atoms, 18 k-points, light settings): from 2.7 min (bands at 9 k-points) to 3.9 min (bands at 12 k-points) on 16 vCPUs (Intel Xeon), summing to 9.5 min.", "r²SCAN+SOC single point with band energies, 4 runs (18 atoms, 75 k-points): from 46 s to 4.2 min (both of those: bands at 94 k-points) on 16 vCPUs (Intel Xeon), summing to 8.7 min.", "BoltzTraP2, band interpolation and Boltzmann transport, 3 runs (18 atoms, 16 bands): from 22 s (279 irreducible k-points) to 23 s (513 irreducible k-points) on 4 vCPUs (AMD EPYC), summing to 67 s.", "BoltzTraP2, band interpolation and search for valleys (18 atoms, 16 bands, 145 irreducible k-points): 3 s on 4 vCPUs (AMD EPYC).", "Together these used 5.8 vCPU-hours."]}}